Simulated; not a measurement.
{"formula": "VWSe2S2", "space_group": "P-6m2", "property": "electric field gradients and quadrupole couplings", "method": {"name": "r²SCAN+rVV10", "program": "dft", "known_error": "In our tests on 74 crystals, none a known magnet or with a U, 83 quadrupole couplings lay typically 10% from the measured ones, but small ones can be far off, and in four salts with nearly degenerate d orbitals Fe's Mössbauer splittings were mostly 1.6 to 3 times too large."}, "notes": ["The gradients are for atoms at rest. Vzz is the tensor's principal value of largest size. A coupling is the size of eQVzz/h, for the isotope's tabulated quadrupole moment Q (Stone, IAEA, INDC(NDS)-0833, 2021).", "Spin–orbit coupling is left out, which can move the gradients at and beside W. In our tests it moved some heavy elements' by next to nothing, and Bi's in Bi₂Se₃ by over half.", "We haven't compared a gradient at W with measurement, so the known error doesn't cover it.", "The gradients are those of the magnetic state, whose order, uneven filling of the orbitals or slight distortion can give a site a gradient or an asymmetry that the structure's symmetry forbids. Where it makes a site's atoms differ, the largest is given. An NQR line leaves out the hyperfine field of that order, which would split it.", "The remaining notes are on the crystal's structure and ground state.", "r²SCAN+rVV10 can choose the wrong magnetic order, or give one to a crystal that really has none."], "caution": "The crystal's structure or ground state is in some doubt; see the notes after the results.", "values": {"sites": {"V": {"Vzz_1e21_V_per_m2": -5.0, "asymmetry": 0.0, "Vzz_axis": "along c", "isotope": "51V", "quadrupole_coupling_size_MHz": 6.28, "highest_NQR_line_MHz": 1.35}, "W": {"Vzz_1e21_V_per_m2": -18.9, "asymmetry": 0.0}, "Se": {"Vzz_1e21_V_per_m2": -10.3, "asymmetry": 0.0}, "S": {"Vzz_1e21_V_per_m2": -5.27, "asymmetry": 0.0, "isotope": "33S", "quadrupole_coupling_size_MHz": 8.84, "highest_NQR_line_MHz": 4.42}}}, "structure": {"cell": {"a": 3.238, "c": 12.707}, "sites": [["V", "1a", 0, 0, 0], ["W", "1d", "1/3", "2/3", 0.5], ["Se", "2h", "1/3", "2/3", 0.1265], ["S", "2g", 0, 0, 0.3788]], "relaxed_in": "r²SCAN+rVV10", "starting_structure": "a calculated one, made by putting other elements into a structure from the Materials Project or the Crystallography Open Database and relaxing it with the learned potential PET-OMat"}, "ground_state": {"method": "r²SCAN+rVV10", "program": "dft", "energy_above_hull_meV_per_atom": 21, "magnetic_order": "ferromagnetic", "kind_of_order_is_decided_in_this_method": false}, "notes_on_the_results": {"notes": ["By Löwdin's projections, V's d orbitals hold 3.87 electrons, and dxy + dx²−y² − (dxz + dyz)/2 − dz² is −0.08, with z along the axis of Vzz. These counts move charge from anions to cations, so they compare only between sites with like neighbours, and to about 0.03 electron. A positive imbalance makes Vzz more positive, but uneven p orbitals, which aren't counted, often outweigh it.", "The remaining notes are on the crystal's structure and ground state.", "The magnetic order is undecided, since the lowest states are too close to rank with confidence.", "The V ions lie on a symmetry axis and, by a rough count from the net moment, may have their d level partly filled, and no run started from a Jahn–Teller distortion that alternates from ion to ion. So r²SCAN+rVV10 could have missed a gap that needs such a distortion, or an order of the orbitals or charges.", "Calculated moments can open a gap as narrow as this crystal's in one that is really a metal, as r²SCAN's do in TaSe₂, though a real gap may also be wider."]}, "run_times": {"this_property": ["r²SCAN+rVV10 single point with electric field gradients, 2 runs (6 atoms, spin-polarised): 36 s (2,000 k-points) and 53 s (4,375 k-points) on 16 vCPUs (AMD EPYC).", "r²SCAN+rVV10 single point (6 atoms, 900 k-points, spin-polarised): 79 s on 4 vCPUs (AMD EPYC).", "Together these used 29 vCPU-minutes."]}}